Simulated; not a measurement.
{"formula": "ZnNiO2", "space_group": "R-3m", "property": "magnetic ordering temperature, exchange couplings and magnons", "method": {"name": "r²SCAN+U (U = 2.4 eV on Ni) fit to collinear orders' energies, with a classical Monte Carlo", "program": "The DFT code and UppASD 6.0.2", "known_error": "On oxides and fluorides with a U it was mostly too low, and came within a quarter of the measured ordering temperature for 7 of 9 in our first test but only 1 of 11 in a second, where it gave 0.1 to 2 times the measured one, and it was far too high for a ferromagnetic iodide."}, "notes": ["These values belong to the calculated collinear order, which may well not be the real one, and another order would have others.", "The couplings are from the energies of collinear orders, with the relaxed crystal held. 18 runs were made, in cells of up to 16 atoms. The k-meshes have 60 to 128 points.", "The Curie–Weiss temperature is much rougher than an ordering temperature, and can have the wrong sign where couplings compete.", "A coupling's neighbours are the number of such pairs that an atom of its first site has, on average.", "With the same couplings, quantum spins S would have mean-field and Curie–Weiss temperatures (S + 1)/S times as large as these classical ones.", "With a U the couplings and magnons may still be too strong. Classical spins order too low, which can hide that in the temperature.", "The remaining notes are on the crystal's structure and ground state.", "In our tests on oxides of divalent Mn or Ni, the gap in r²SCAN with a U was mostly too narrow, by up to 1.8 eV.", "r²SCAN+U can choose the wrong magnetic order, or give one to a crystal that really has none."], "caution": "Some of these results are doubtful; see the notes after them.", "values": {"neel_temperature_K": null, "mean_field_temperature_K": null, "curie_weiss_temperature_K": -0.079, "model_keeps_the_order": null, "magnon_bandwidth_meV": null, "mean_spins_with_what_they_induce_μB": {"Ni": 2.0}, "chief_couplings": [{"pair": "Ni–Ni", "distance_Å": 2.99, "neighbours": 6, "spins": "parallel", "J_meV": 2.36}, {"pair": "Ni–Ni", "distance_Å": 5.18, "neighbours": 12, "spins": "half opposed", "J_meV": 0.18}, {"pair": "Ni–Ni", "distance_Å": 5.98, "neighbours": 12, "spins": "half opposed", "J_meV": -1.36}]}, "structure": {"cell": {"a": 2.991, "c": 14.633}, "sites": [["Zn", "3a", 0, 0, 0], ["Ni", "3b", 0, 0, 0.5], ["O", "6c", 0, 0, 0.2488]], "relaxed_in": "r²SCAN+U (U = 2.4 eV on Ni)", "starting_structure": "a calculated one from the Alexandria database"}, "ground_state": {"method": "r²SCAN+U", "program": "dft", "energy_above_hull_meV_per_atom": 61, "magnetic_order": "antiferromagnetic"}, "notes_on_the_results": {"notes": ["They are fitted to E = −Σ J e·e over pairs of unit vectors, so a positive J favours parallel spins. There are 6 couplings, out to 6.7 Å, which take in those of longer bonds. Of the couplings, 1 is too small to tell from none, and taken as none. The fit misses the energies by 0.15 meV per spin, where those energies span 17 meV per spin.", "All of one atom's couplings add up to: Ni +13.2 meV. In such a sum each counts as positive where it favours this order. In the model, parallel spins lie 6.6 meV per spin above this order, with the structure held.", "Cooled in UppASD, the model ends in a spiral or canted state, 0.27 meV per spin below this order. That gain is 4.0% of the cooled state's energy. In that state the Ni–Ni pairs at 2.99 Å that are parallel in this order have a mean cosine of +0.83, and the Ni–Ni pairs at 5.98 Å that are parallel in this order have a mean cosine of +0.41. The gain is under twice what the fit misses its own energies by, so it doesn't show which state is really lower.", "In a classical Monte Carlo (UppASD) the cooled state orders at 26 K, against 53 K in mean field. Since that state isn't the collinear order that was calculated, neither of its temperatures is given as a value."]}, "run_times": {"this_property": ["r²SCAN+U single point, 18 runs (spin-polarised): from 7 s (8 atoms, 128 k-points) to 21 s (16 atoms, 60 k-points) on 4 vCPUs (AMD EPYC), summing to 4.2 min.", "UppASD, classical Heisenberg Monte Carlo temperature scan with the model's ground state (2 spins and 30 couplings per cell, supercells of some thousands of spins): 84 s on 16 vCPUs (AMD EPYC).", "Together these used 39 vCPU-minutes."]}}